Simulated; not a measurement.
{"formula": "Ag2GeS3", "space_group": "Cmc2_1", "property": "point defect", "of": {"defect": "Sr on Ag's site"}, "method": {"name": "r²SCAN supercell at one k-point, searched from several starting structures in PBEsol, corrected for its size, and set against HSE06's band edges", "program": "VASP 6.6.1, with our DFT code for the band edges and the permittivity, and pydefect 0.10.1 for the correction", "known_error": "Twenty donors' levels were 0.15 eV from measured ones on average, but the seven deeper than 0.1 eV were 0.4 off and the worst 1.4; formation energies were 0.5 eV off for Schottky and Frenkel pairs, nearly all in halides, and a like calculation of neutral oxygen vacancies was 0.8 eV off."}, "notes": ["Charges from +1 to −1 were calculated, in a supercell of 48 atoms whose images lie 9.5 Å apart. There, at one mean-value k-point, away from Γ, VASP relaxed nine defect structures with PBEsol, and then, with r²SCAN, the best at each charge that the defect held. A relaxation stops, often at its first step in the second functional, once it is predicted to gain under 4 meV more in the first or 8 meV in the second, and that gain is counted. One that runs out of steps may have up to 50 meV left. The size correction (after Kumagai and Oba) uses a static permittivity of 9.7 to 11.6 by axis.", "Only the nearest neighbours are listed, so longer bonds may be left out.", "The remaining notes are on the crystal's structure and ground state.", "r²SCAN puts Cu's and Ag's filled d levels too high, so such a compound's gap is typically 0.6 to 1.1 eV too narrow, and can close."], "caution": "Some of these results are doubtful; see the notes after them.", "structure": {"cell": {"a": 11.814, "b": 7.04, "c": 6.451}, "sites": [["Ag", "8b", 0.1549, 0.1475, 0], ["Ge", "4a", 0, 0.3407, 0.4713], ["S", "4a", 0, 0.3592, 0.8348], ["S", "8b", 0.1565, 0.1956, 0.3889]], "relaxed_in": "r²SCAN", "starting_structure": "a calculated one from the Materials Project"}, "values": {"stable_charges": null, "transition_levels": null, "formation_energy_with_fermi_level_at_valence_band_top_eV": null, "formation_energy_with_fermi_level_in_mid_gap_eV": null}, "ground_state": {"method": "r²SCAN", "program": "our DFT code", "energy_above_hull_meV_per_atom": 5, "magnetic_order": "none"}, "notes_on_the_results": {"notes": ["The band edges are HSE06's, by our DFT code, 1.6 eV apart. Aligned by the mean electrostatic potential, HSE06's valence-band top lies 0.50 eV below r²SCAN's, and its conduction-band bottom 0.21 eV above r²SCAN's, whose gap is 0.93 eV with the supercell's settings. Unless it is said below, a deep level stays put while those edges move, so its depth changes by that edge's shift.", "The defect's levels aren't settled, since at a charge of −1 the whole cell rearranged. Started from the same rearrangement, the perfect supercell gains nothing that matters in PBEsol, so the rearrangement is the defect's own, and reaches too far for this cell.", "The study goes on without counting those runs of the defect, so none of the numbers below is settled. That leaves no calculated state at a charge of −1, though one there may be stable. It may lie far lower, so any formation energy below may be far too high, and any charge beyond those that were calculated is a guess. As the Fermi level rises through the gap, the defect's charge goes from +1 to 0. (+1/0) lies 1.37 eV above the valence-band top and 0.26 eV below the conduction-band bottom: its electron traps itself on and around one Ge (one with 4 S neighbours). That comes from the closed shell's own orbital, counted from the band edge, which avoids the self-interaction that spreads such a carrier. This level moves with that edge, so HSE06's shift is no part of its depth. In our tests an electron that spreads this far over its neighbours came out up to 1 eV deeper than in HSE06, where that charge often wasn't stable.", "At a charge of +1, it has 5 S at 2.81 to 3.37 Å, where Ag had 4 S at 2.52 to 2.59 Å, and lies 0.4 Å off the site. At a charge of 0 the defect has the trapped electron. 26% of its orbital is on one Ge, with 38% in all on four S nearby. The Ge's 4 bonds to S, of 2.18 to 2.35 Å, lengthen by between 0.06 and 0.21 Å.", "Formation energy, not settled: 1.00 eV with the Fermi level in mid-gap (0.19 eV at the valence-band top and 1.56 eV at the conduction-band bottom), under the conditions of growth that favour the defect most, with chemical potentials, counted from the elements at 0 K, of −4.74 eV for Sr and 0.00 eV for Ag, in equilibrium with elemental Ag, solid GeS₂ from the Materials Project and solid SrAg₂GeS₄ from OQMD.", "At a charge of 0 the defect can capture a hole from the valence-band top, which frees 1.37 eV. Its luminescence isn't settled, since its levels aren't, so these numbers are only for information. The atoms then move, by 6.1 amu^½ Å in mass-weighted distance, and give 0.54 eV to phonons, so the emission peaks at 0.83 eV. Of that relaxation, 0.04 eV is the correction for the cell's size, mostly for the ions' polarisation beyond it. The motion and its forces are only those within the cell. By the forces that set off that motion, the phonons' mean energy is 25 meV, and so the Huang–Rhys factor is 21. That makes the band 0.27 eV wide at half its height in the cold, and 0.41 eV at 300 K. The two states' parabolas cross 0.33 eV up, which is the classical barrier to capture without light. Any error in HSE06's gap passes into these energies.", "These further numbers aren't settled. A state at a charge of −1 isn't counted, since the whole cell rearranged. If it is counted, then by r²SCAN's own states, at +1, 0 and −1, without the trapped one, (0/−1) lies 0.19 eV below the conduction-band bottom.", "The remaining notes are on the crystal's structure and ground state.", "The crystal lies 5 meV per atom above another structure of this formula, one from our own calculations in space group Cc."]}, "run_times": {"this_property": ["Our DFT code, r²SCAN single point (12 atoms, 36 k-points): 9 s on 4 vCPUs (AMD EPYC).", "Our DFT code, HSE06 single point with band energies (12 atoms, 64 k-points, bands at 1 k-point): 72 s on 16 vCPUs (AMD EPYC).", "Our DFT code, r²SCAN single point with band energies (12 atoms, 105 k-points, bands at 4 k-points): 18 s on 4 vCPUs (AMD EPYC).", "Our DFT code, r²SCAN DFPT Γ-point phonons, permittivity and Born charges with their ground state (12 atoms, 96 k-points, further k-points of its own for the field's response): 1.7 min on 16 vCPUs (AMD EPYC).", "pydefect, finite-size charge corrections, 16 runs: 2 to 3 s each on 4 vCPUs (Intel Xeon), summing to 35 s.", "Its runs, timed or not, include those on the perfect crystal, and any on an element, but not those behind its hull of competing phases."]}}